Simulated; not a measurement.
{"formula": "TiV3Mo3", "space_group": "P-1", "property": "Bader charges", "method": {"name": "r²SCAN, with Bader's analysis of the density", "program": "our DFT code", "known_error": "In our tests on over 100 crystals, our DFT code's and VASP's mean charges of an element differed by 0.01 e in the median, and by about 0.3 e at most, in perchlorates, where our DFT code's match a calculation with all the electrons."}, "notes": ["Sites are numbered by element in the order of the structure's list, and are given only where an element's atoms differ by 0.05 e or more.", "A Bader charge is not an oxidation state: in a salt it's usually smaller, and in an alloy it also counts how the atoms share the space.", "Our own script averages the atoms' charges, and gives any maximum of the density on a bond between two like atoms of a non-metal or metalloid to those atoms.", "Electrons between the atoms, as in an electride, count as an atom's unless the density has a maximum there.", "The remaining notes are on the crystal's structure and ground state.", "r²SCAN can give a metal moments that are too large, or that the real one lacks, and can choose the wrong order."], "structure": {"cell": {"a": 5.313, "b": 6.725, "c": 6.778, "alpha": 118.28, "beta": 97.88, "gamma": 97.42}, "sites": [["Ti", "2i", 0.1811, 0.1439, 0.4331], ["V", "2i", 0.0333, 0.4377, 0.2845], ["V", "2i", 0.1078, 0.3, 0.8704], ["V", "2i", 0.3927, 0.7158, 0.1476], ["Mo", "2i", 0.2446, -0.0005, 0.9951], ["Mo", "2i", 0.3181, 0.8547, 0.5725], ["Mo", "2i", 0.4667, 0.5755, 0.7195]], "relaxed_in": "r²SCAN", "starting_structure": "a calculated one from the Alexandria database"}, "values": {"mean_charges_e": {"Ti": 1.08, "V": 0.36, "Mo": -0.72}, "charges_of_unlike_sites_e": {"V1": 0.4, "V2": 0.26, "V3": 0.43, "Mo1": -0.56, "Mo2": -0.89, "Mo3": -0.72}, "mean_basin_volumes_Å3": {"Ti": 10.4, "V": 12.4, "Mo": 18.4}}, "ground_state": {"method": "r²SCAN", "program": "our DFT code", "energy_above_hull_meV_per_atom": 40, "magnetic_order": "antiferromagnetic"}, "run_times": {"this_property": ["Our DFT code, r²SCAN single point with Bader charges (28 atoms, 240 k-points, spin-polarised): 5.0 min on 16 vCPUs (AMD EPYC)."]}}